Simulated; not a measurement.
{"formula": "CuZn2AlTe4", "space_group": "I-42m", "property": "piezoelectric response", "method": {"name": "r²SCAN+rVV10, from the Berry phases and stresses of strained cells, the Born charges and the vibrations at Γ, at 0 K, with the response to a field in r²SCAN", "program": "dft", "known_error": "In our tests of r²SCAN on three crystals like wurtzite, d₃₃ was 2 to 20% from the measured one, and a soft crystal's coefficients, or those whose electrons' and atoms' parts largely cancel, can be much further off."}, "notes": ["The coefficients are the independent ones of one domain, in Voigt's notation, with x along a and y in the plane of a and b. e is for a held strain, and d for a free crystal.", "The values leave out spin–orbit coupling.", "The remaining notes are on the crystal's structure and ground state.", "r²SCAN+rVV10 puts Cu's and Ag's filled d levels too high, so such a compound's gap is typically 0.6 to 1.1 eV too narrow, and can close.", "With spin–orbit coupling a gap in r²SCAN+rVV10 is usually too narrow, so it needn't be nearer the real one than the gap without."], "caution": "Some of these results are doubtful; see the notes after them.", "values": {"largest_longitudinal_e_C_per_m2": 0.04, "largest_longitudinal_d_pC_per_N": 0.5, "largest_shear_d_pC_per_N": 1.0, "size_of_hydrostatic_d_pC_per_N": 0.0, "largest_longitudinal_g_mV_m_per_N": 5.9, "largest_thickness_coupling_k2_percent": 0.0, "largest_shear_thickness_coupling_k2_percent": 0.0, "largest_clamped_film_e31f_C_per_m2": 0.04, "largest_harvesting_figure_GPa": 0.0, "e_C_per_m2": {"e14": -0.03, "e36": -0.04}, "d_pC_per_N": {"d14": -0.9, "d36": -1.0}, "elastic_constants_GPa": {"C11": 77.8, "C12": 43.9, "C13": 44.7, "C33": 77.6, "C44": 35.4, "C66": 35.1}}, "structure": {"cell": {"a": 6.048, "c": 12.057}, "sites": [["Cu", "2a", 0, 0, 0], ["Zn", "4d", 0, 0.5, 0.25], ["Al", "2b", 0, 0, 0.5], ["Te", "8i", 0.2457, 0.2457, 0.1226]], "relaxed_in": "r²SCAN+rVV10", "starting_structure": "a calculated one from the Alexandria database"}, "ground_state": {"method": "r²SCAN+rVV10", "program": "dft", "energy_above_hull_meV_per_atom": 0, "magnetic_order": "none"}, "notes_on_the_results": {"notes": ["The longitudinal e is largest in size along (x, y, z) = (0.58, 0.58, 0.58), at −0.04 C/m². Of that, −0.68 comes from the electrons with the atoms held, and +0.64 from the atoms' shifts.", "A plate's most nearly longitudinal thickness vibration has a coupling k² of under 0.1%, however the plate is cut. A shear thickness vibration's k² is under 0.1% in any cut.", "In a film that its substrate holds in the plane, the transverse coefficient e₃₁,f, which is the charge on its faces for a stretch in the plane, is up to 0.04 C/m² in size, with the film's normal along c. The harvesting figure e₃₁,f²/ε is under 0.1 GPa.", "In size, the largest longitudinal d is 0.5 pC/N, along (x, y, z) = (0.58, 0.58, 0.58). The largest voltage coefficient g of a plate with electrodes on its faces, which is d over the free crystal's permittivity, both along its normal, is 5.9 mV m/N, along (x, y, z) = (0.58, 0.58, 0.58). The largest shear coefficient of any cut is 1.0 pC/N in size, with the field along c, and the shear in the plane normal to the field. The crystal isn't polar, so an equal pressure on all sides gives no polarisation.", "No total e here reaches 0.1 C/m², and two programs' values can differ by 0.02 C/m², so e and the figures that follow from it are rough."]}, "run_times": {"this_property": ["r²SCAN+rVV10 finite-difference Γ-point phonons with their ground state (8 atoms, 75 k-points): 3.2 min on 16 vCPUs (AMD EPYC).", "r²SCAN DFPT permittivity and Born charges with their ground state (8 atoms, 75 k-points, 672-point k-mesh for the field's response in a reduced basis): 8.6 min on 16 vCPUs (AMD EPYC).", "r²SCAN+rVV10 single point with Berry-phase polarisation, 5 runs (8 atoms, 6×6×6 k-mesh): 2.1 to 3.1 min each on 4 vCPUs (Intel Xeon), summing to 13 min.", "Together these used 4.0 vCPU-hours."]}}